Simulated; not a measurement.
{"formula": "Pd5SbAs", "space_group": "P4/mmm", "property": "Mössbauer parameters", "of": {"nucleus": "121Sb"}, "method": {"name": "r²SCAN", "program": "dft", "known_error": "In our tests its isomer shifts missed 16 measured ones by 0.5 mm/s on average, and its quadrupole couplings missed 83 measured ones of various elements, three of them Sb's, by 10% in the median."}, "notes": ["The parameters are for atoms at rest. Velocities are for the γ ray of 37.13 keV. The coupling is eQVzz, for the ground level's tabulated quadrupole moment Q of −543 mb (Stone, IAEA, INDC(NDS)-0833, 2021).", "The isomer shift is against InSb, from the density at the nucleus by a straight line that is fitted to the measured shifts of 16 sites. In our tests that line put InSb itself at +0.47 mm/s, and not at zero. How well it ranks similar crystals hasn't been tested.", "Spin–orbit coupling is left out, which can move the gradients at and beside Sb. In our tests it moved some heavy elements' by next to nothing, and Bi's in Bi₂Se₃ by over half."], "caution": "Some of these results are doubtful; see the notes after them.", "values": {"sites": {"Sb": {"isomer_shift_mm_per_s": 0.97, "quadrupole_coupling_mm_per_s": -0.94, "Vzz_1e21_V_per_m2": 2.15, "asymmetry": 0, "Vzz_axis": "along c"}}}, "structure": {"cell": {"a": 4.043, "c": 7.035}, "sites": [["Pd", "1a", 0, 0, 0], ["Pd", "4i", 0, 0.5, 0.2893], ["Sb", "1c", 0.5, 0.5, 0], ["As", "1b", 0, 0, 0.5]], "relaxed_in": "r²SCAN", "starting_structure": "a calculated one from the Alexandria database"}, "ground_state": {"method": "r²SCAN", "program": "dft", "energy_above_hull_meV_per_atom": 13, "magnetic_order": "none"}, "notes_on_the_results": {"notes": ["At Sb, a coarser mesh of k-points changes the quadrupole coupling by 0.08 mm/s.", "By Löwdin's projections, Sb's valence shell holds 1.60 s and 3.32 p electrons, of which the p orbital along the axis of Vzz holds 1.12 electrons, and the two across it 1.10 each on average. These counts move charge from anions to cations, so they compare only between sites with like neighbours, and to about 0.03 electron. In our tests an imbalance of under 0.2 electron followed the gradient poorly. In a few test crystals an s electron was worth about −19 mm/s of shift, and a p electron +1.", "The remaining notes are on the crystal's structure and ground state.", "Learned potentials relaxed some other structures of this formula and put them higher, and DFT didn't calculate them, so one may still be lower."]}, "run_times": {"this_property": ["r²SCAN single point with electric field gradients (7 atoms, 3,200 k-points): 14 s on 16 vCPUs (AMD EPYC).", "r²SCAN single point with electric field gradients (7 atoms, 1,536 k-points): 23 s on 4 vCPUs (AMD EPYC).", "r²SCAN single point (7 atoms, 720 k-points): 15 s on 4 vCPUs (AMD EPYC).", "Together these used 6.3 vCPU-minutes."]}}